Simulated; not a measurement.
{"formula": "SrPd2Sn2", "space_group": "C2/m", "property": "Mössbauer parameters", "of": {"nucleus": "119Sn"}, "method": {"name": "r²SCAN", "program": "dft", "known_error": "In our tests its isomer shifts missed 27 measured ones by 0.12 mm/s on average, and its splittings were typically a quarter off, and too large for tin(II)."}, "notes": ["The parameters are for atoms at rest. Velocities are for the γ ray of 23.87 keV. The splitting has the sign of eQVzz, for the excited level's tabulated quadrupole moment Q of −132 mb (Stone, IAEA, INDC(NDS)-0833, 2021).", "The isomer shift is against CaSnO₃ or SnO₂, from the density at the nucleus by a straight line that is fitted to the measured shifts of 27 sites. How well it ranks similar crystals hasn't been tested.", "Spin–orbit coupling is left out, which can move the gradients at and beside Sn. In our tests it moved some heavy elements' by next to nothing, and Bi's in Bi₂Se₃ by over half."], "caution": "The crystal's structure or ground state is in some doubt; see the notes after the results.", "structure": {"cell": {"a": 6.489, "b": 7.091, "c": 5.896, "beta": 118.18}, "sites": [["Sr", "2a", 0, 0, 0], ["Pd", "4h", 0, 0.2055, 0.5], ["Sn", "4i", 0.388, 0, 0.71]], "relaxed_in": "r²SCAN", "starting_structure": "a calculated one from the Alexandria database"}, "values": {"sites": {"Sn": {"isomer_shift_mm_per_s": 1.93, "quadrupole_splitting_mm_per_s": -1.24, "Vzz_1e21_V_per_m2": 15.0, "asymmetry": 0.03, "Vzz_axis": "at 83° to its shortest bond (to Pd)"}}}, "ground_state": {"method": "r²SCAN", "program": "dft", "energy_above_hull_meV_per_atom": 11, "magnetic_order": "none"}, "notes_on_the_results": {"notes": ["By Löwdin's projections, Sn's valence shell holds 1.38 s and 2.79 p electrons, of which the p orbital along the axis of Vzz holds 0.82 electrons, and the two across it 0.99 each on average. These counts move charge from anions to cations, so they compare only between sites with like neighbours, and to about 0.03 electron. In our tests an imbalance of under 0.2 electron followed the gradient poorly. In a few test crystals an s electron was worth about +3.6 mm/s of shift, and a p electron −0.4.", "The remaining notes are on the crystal's structure and ground state.", "The crystal lies 11 meV per atom above another structure of this formula, one from OQMD in space group P2_1/m."]}, "run_times": {"this_property": ["r²SCAN single point with electric field gradients, 2 runs (5 atoms): 20 s (3,757 k-points) and 21 s (1,600 k-points) on 16 vCPUs.", "r²SCAN single point (5 atoms, 800 k-points): 51 s on 4 vCPUs (Intel Xeon).", "Together these used 14 vCPU-minutes."]}}